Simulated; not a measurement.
{"formula": "LaAgZn2Al", "space_group": "Imm2", "property": "Bader charges", "method": {"name": "r²SCAN, with Bader's analysis of the density", "program": "our DFT code", "known_error": "In our tests on over 100 crystals, our DFT code's and VASP's mean charges of an element differed by 0.01 e in the median, and by about 0.3 e at most, in perchlorates, where our DFT code's match a calculation with all the electrons."}, "notes": ["A Bader charge is not an oxidation state: in a salt it's usually smaller, and in an alloy it also counts how the atoms share the space.", "Our own script averages the atoms' charges, and gives any maximum of the density on a bond between two like atoms of a non-metal or metalloid to those atoms.", "Electrons between the atoms, as in an electride, count as an atom's unless the density has a maximum there."], "structure": {"cell": {"a": 4.481, "b": 4.478, "c": 10.228}, "sites": [["La", "2a", 0, 0, 0], ["Ag", "2b", 0, 0.5, 0.2471], ["Zn", "2a", 0, 0, 0.3784], ["Zn", "2b", 0, 0.5, 0.7504], ["Al", "2a", 0, 0, 0.6209]], "relaxed_in": "r²SCAN", "starting_structure": "a calculated one from the Alexandria database"}, "values": {"mean_charges_e": {"La": 1.51, "Ag": -1.06, "Zn": -0.58, "Al": 0.71}, "mean_basin_volumes_Å3": {"La": 23.5, "Ag": 24.3, "Zn": 20.1, "Al": 14.6}}, "ground_state": {"method": "r²SCAN", "program": "our DFT code", "energy_above_hull_meV_per_atom": 49, "magnetic_order": "none"}, "run_times": {"this_property": ["Our DFT code, r²SCAN single point with Bader charges (5 atoms, 864 k-points): 35 s on 4 vCPUs (AMD EPYC)."]}}